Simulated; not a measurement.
{"formula": "AuSn4", "space_group": "Ccce", "property": "a structure, formation energy and energy above competing phases from up to four learned potentials", "method": {"name": "a look by learned potentials, starting from the crystal as relaxed in r²SCAN", "program": "UPET 0.3.1; MACE 0.3.16; ASE 3.30", "run_in": "the learned potential PET-MAD", "as_run": ["Learned potentials relaxed the crystal again, with its symmetry kept, so the structure and all values here come from their relaxations and not from DFT's. They give no moments and no gap. This is PET-MAD's structure."], "in_general": "Up to four learned potentials, and not DFT, relax the crystal, its elements and its likeliest competing phases: PET-MAD 1.6 and PET-OMATPES, which learned r²SCAN, and PET-OMat and MACE-MPA-0, which learned PBE. The first that suits it gives the values. None has dispersion or tells magnetic orders apart. For nine in ten dense, nonmagnetic crystals, volume was within 1% of r²SCAN's, and energy above competing phases within 25 meV per atom. ASE relaxes each structure, and our own scripts compare their energies. A gas is taken as a solid, with a fixed correction to r²SCAN's gas in the potentials that learned that functional."}, "notes": ["potential | learned from | space group | volume (Å³ per atom) | formation energy (eV per atom) | height above the lowest mixture (meV per atom)", "Fixed settings of the potentials' relaxations of a crystal and its competing phases, unless a run says otherwise: BFGS moves the atoms and the cell together, in steps of up to 0.15 Å, until the forces are under 0.003 eV/Å or ten energies in a row lie within 0.04 meV per atom. It stops after 300 steps, or fewer in a cell of over 20 atoms, and has then settled only if its energy moved by under 2 meV per atom in the last fifth of those steps."], "values": {"volume_in_a_learned_potential_at_its_own_relaxed_structure_in_Å³_per_atom": 25.58, "formation_energy_in_a_learned_potential_at_its_own_relaxed_structures_in_eV_per_atom": 0.031, "energy_above_competing_phases_in_a_learned_potential_at_its_own_relaxed_structures_in_meV_per_atom": 85}, "structure": {"origin_choice": 2, "cell": {"a": 6.577, "b": 11.854, "c": 6.538}, "sites": [["Au", "4a", 0, 0.25, 0.25], ["Sn", "16i", 0.1647, 0.1194, 0.5852]], "relaxed_in": "r²SCAN", "starting_structure": "a calculated one from the Materials Project"}, "notes_on_the_results": {"notes": ["Learned potentials relaxed the crystal again, with its symmetry kept, so the structure and all values here come from their relaxations and not from DFT's. They give no moments and no gap. This is PET-MAD's structure.", "Relaxed AuSn₄: space group Ccce, 10 atoms in the primitive cell, 25.58 Å³ per atom, 8.72 g/cm³", "{\"group\": \"Ccce\", \"origin\": 2, \"cell\": {\"a\": 6.523, \"b\": 12.019, \"c\": 6.526}, \"sites\": [[\"Au\", \"4a\", 0, 0.25, 0.25], [\"Sn\", \"16i\", 0.168, 0.1192, 0.5855]]}", "Neighbours: Au has 8 Sn (4 at 2.88 and 4 at 2.91 Å) [square antiprism]. Sn has 2 Au at 2.88 and 2.91 Å and 7 Sn at 3.06 to 3.50 Å.", "PET-MAD | r²SCAN | Ccce | 25.58 | 0.031 | 85", "PET-OMATPES | r²SCAN | Ccce | 25.61 | 0.038 | 92", "PET-OMat | PBE | Ccce | 26.44 | −0.092 | −7", "MACE-MPA-0 | PBE | Ccce | 26.20 | −0.076 | 4", "Each potential's energies are on its own scale. It relaxed the elements too, and the listed phases that were likeliest to compete: 5 compounds of other formulas. In PET-MAD the energy above these competing phases is 85 meV per atom, which is the height above the mixture.", "In PET-MAD and MACE-MPA-0, the lowest mixture is 60% AuSn₂ (from the Materials Project, space group Pbca) and 40% elemental Sn (space group Fd-3m), by atoms. In PET-OMATPES, it is 50% Au₂Sn₃ (from our own calculations, space group Pnma) and 50% elemental Sn (space group Fd-3m), by atoms. In PET-OMat, it is 50% Au₂Sn₃ (from Alexandria, space group P6_3/mmc) and 50% elemental Sn (space group Fd-3m), by atoms.", "Relaxing the crystal took 15 steps in PET-MAD, 5 steps in PET-OMATPES (from PET-MAD's result), 22 steps in PET-OMat and 18 steps in MACE-MPA-0."]}, "run_times": {"this_calculation": ["The learned potentials MACE-MPA-0, PET-MAD, PET-OMat and PET-OMATPES, relaxation in each, 10 runs: from 18 s (2 atoms) to 31 s (10 atoms) on 4 vCPUs, summing to 4.2 min."]}}